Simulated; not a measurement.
{"formula": "FeCo2InC", "space_group": "P4/mmm", "property": "relaxed structure and formation energy", "method": {"name": "r²SCAN", "program": "dft", "known_error": "On magnetic metals in our tests, it missed measured formation enthalpies by 0.08 eV per atom and volumes by 2% on average. Its competing phases and elements may have used any of our builds. Put on one zero, their energies agreed within 0.13 meV per atom in nine of ten, but about one magnetic run in fifty ended in another state."}, "notes": ["A learned potential took the relaxation's first steps, and DFT finished it. No distortion of lower symmetry was looked for, except any that an order of spins or orbitals brings, so the crystal may be unstable against one.", "The hull is built from a list of measured and predicted phases of these elements, in the same method. Most of those were relaxed by a learned potential and then loosely by DFT, which in a few left the potential's cell as it was.", "In our tests the cohesive energies of 22 transition metals missed by 0.4 eV per atom on average, and a compound carries its elements' errors in proportion.", "The states at the Fermi level are averaged over about 0.1 eV.", "Our list of phases has no other structure of this formula, so none was compared.", "r²SCAN puts the magnetic metals Cr, Fe and Co too low in energy beside many of their compounds, so one that has been made can seem unstable, most of all where that element is among its competing phases. In our tests, the formation energies of CoSb, Co₂P, Zr₂Co, HfCo₂, FeGe, FeSi and Cr₃Si lay about 0.1 to 0.2 eV per atom above measured ones, but those of Pt's alloys with Cr or Fe (CrPt₃, FePt, FePt₃ and Fe₃Pt) lay about as far below.", "r²SCAN can give a metal moments that are too large, or that the real one lacks, and can choose the wrong order."], "structure": {"cell": {"a": 3.866, "c": 3.832}, "sites": [["Fe", "1a", 0, 0, 0], ["Co", "2e", 0, 0.5, 0.5], ["In", "1c", 0.5, 0.5, 0], ["C", "1b", 0, 0, 0.5]], "relaxed_in": "r²SCAN", "before_relaxation": {"source": "a calculated one from the Alexandria database", "space_group": "P4/mmm", "cell": {"a": 3.82, "c": 3.797}, "sites": [["Fe", "1a", 0, 0, 0], ["Co", "2e", 0, 0.5, 0.5], ["In", "1c", 0.5, 0.5, 0], ["C", "1b", 0, 0, 0.5]]}}, "values": {"formation_energy_eV_per_atom": 0.13, "energy_above_hull_meV_per_atom": 222, "cohesive_energy_eV_per_atom": 4.7, "band_gap_eV": 0.0, "states_at_fermi_level_per_eV_per_atom": 0.58, "unenhanced_sommerfeld_coefficient_mJ_per_K2_per_mol_of_atoms": 1.38, "density_g_per_cm3": 8.71, "volume_Å3_per_atom": 11.45, "magnetic_order": "ferromagnetic", "kind_of_order_is_decided_in_this_method": true, "net_moment_μB_per_formula_unit": 4.12, "dimensions_of_bonding": 3, "is_polar": false, "nearest_neighbours_Å": {"Fe–C": 1.92, "Co–C": 1.93, "Co–In": 2.72}, "neighbours": {"Fe": "2 C at 1.92 Å (180° apart), 8 Co at 2.72 Å and 4 In at 2.73 Å", "Co": "2 C at 1.93 Å (180° apart), 4 Fe at 2.72 Å, 4 In at 2.72 Å and 4 Co at 2.73 Å", "In": "8 Co at 2.72 Å and 4 Fe at 2.73 Å [cuboctahedron]", "C": "2 Fe at 1.92 Å and 4 Co at 1.93 Å [CFe₂Co₄ octahedron]"}, "shortest_distances_of_other_pairs_Å": {"Fe–Fe": 3.83, "In–In": 3.83}, "lowest_mixture_of_other_formulas": [{"formula": "Fe3Co4", "space_group": "I4/mmm", "share_of_atoms": 0.467, "formation_energy_eV_per_atom": -0.189, "structure_is_from": "Alexandria"}, {"formula": "CoIn3", "space_group": "P4_2/mnm", "share_of_atoms": 0.267, "formation_energy_eV_per_atom": -0.011, "structure_is_from": "the Materials Project"}, {"formula": "C", "share_of_atoms": 0.2}, {"formula": "Co", "share_of_atoms": 0.067}], "energy_above_that_mixture_meV_per_atom": 222}, "notes_on_the_results": {"notes": ["The formation energy is relative to ferromagnetic bcc Fe, ferromagnetic fcc Co (lower in r²SCAN than its usual form), tetragonal In and graphite."]}, "run_times": {"relaxation_and_ground_state": ["The learned potential PET-OMat, first guess at the structure, which DFT may not use (5 atoms): 7 s on 4 vCPUs (Intel Xeon).", "r²SCAN single point, 22 runs: from 5 s (5 atoms, 686 k-points, light settings) to 41 s (10 atoms, 384 k-points, spin-polarised, light settings) on 4 vCPUs (AMD EPYC), summing to 5.1 min.", "r²SCAN single point, 6 runs (spin-polarised): from 7 s (10 atoms, 7×7×7 k-mesh, light settings) to 37 s (20 atoms, 500 k-points) on 16 vCPUs, summing to 1.8 min.", "r²SCAN relaxation (5 atoms, 640 k-points, spin-polarised, 6 steps): 16 s on 4 vCPUs (AMD EPYC).", "r²SCAN relaxation, 6 runs (spin-polarised): from 8 s (5 atoms, 1,458 k-points, 4 steps) to 37 s (20 atoms, 196 k-points, 6 steps) on 16 vCPUs, summing to 2.3 min.", "r²SCAN single point with band energies (5 atoms, 2,000 k-points, bands at 333 k-points, spin-polarised): 12 s on 16 vCPUs (AMD EPYC).", "Together these used 91 vCPU-minutes."]}}